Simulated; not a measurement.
{"formula": "GeI2", "space_group": "P-3m1", "property": "the band gap in LAK, TASK, mTASK or HLE17, semilocal stand-ins for a hybrid", "method": {"name": "a meta-GGA made for gaps, starting from the crystal as relaxed in r²SCAN+rVV10", "program": "VASP 6.6.1", "settings": {"functional": "mTASK"}, "run_in": "mTASK", "in_general": "Each meta-GGA is self-consistent on the ground state's structure and magnetic order, without spin–orbit coupling. Against measured gaps, our mean signed errors for s–p semiconductors and for insulators over 4.5 eV were: TASK +0.1 and −0.5 eV, mTASK +0.4 and +0.5, LAK −0.2 and −2.4, HLE17 −0.3 and −1.7, and r²SCAN −0.6 and −2.5. All were low for oxides with empty d shells, and TASK averaged −0.7 in oxides and fluorides. VASP gives the levels, and our own scripts find the band edges. Any check in GPAW calls Libxc through a wrapper of our own for LAK and HLE17, and makes some of its PAW files afresh."}, "values": {"band_gap_in_mTASK_in_eV": 2.94, "excess_of_the_least_direct_gap_over_the_band_gap_in_mTASK_in_eV": 0.01}, "structure": {"cell": {"a": 4.223, "c": 6.895}, "sites": [["Ge", "1a", 0, 0, 0], ["I", "2d", "1/3", "2/3", 0.2534]], "relaxed_in": "r²SCAN+rVV10", "starting_structure": "a calculated one from the Materials Cloud three-dimensional crystals database, as copied in the data set Massive Atomic Diversity"}, "notes_on_the_results": {"notes": ["Band gap in mTASK, by VASP, on the structure that r²SCAN+rVV10 gave: 2.94 eV, indirect, from a point near k = (0.06, 0.02, 0.49) to A. At their nearest, the two edges' k-points lie 0.12 Å⁻¹ apart. The least direct gap is 2.95 eV, at A. Here k is in the reciprocal axes of the conventional cell.", "Band gap in r²SCAN+rVV10 itself, by our DFT code in the ground state: 2.19 eV, indirect, from a point near k = (0.1, 0, 0.42) to A."]}, "run_times": {"this_calculation": ["VASP, mTASK ground state and band-edge search (3 atoms, 144 k-points): 54 s on 16 vCPUs (Intel Xeon)."]}}